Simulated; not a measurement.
{"formula": "MnAu5Sb", "space_group": "P4/mmm", "property": "Bader charges", "method": {"name": "r²SCAN, with Bader's analysis of the density", "program": "our DFT code", "known_error": "In our tests on over 100 crystals, our DFT code's and VASP's mean charges of an element differed by 0.01 e in the median, and by about 0.3 e at most, in perchlorates, where our DFT code's match a calculation with all the electrons."}, "notes": ["A Bader charge is not an oxidation state: in a salt it's usually smaller, and in an alloy it also counts how the atoms share the space.", "Our own script averages the atoms' charges, and gives any maximum of the density on a bond between two like atoms of a non-metal or metalloid to those atoms.", "Electrons between the atoms, as in an electride, count as an atom's unless the density has a maximum there.", "The values leave out spin–orbit coupling.", "The remaining notes are on the crystal's structure and ground state.", "r²SCAN can give a metal moments that are too large, or that the real one lacks, and can choose the wrong order."], "caution": "The crystal's structure or ground state is in some doubt; see the notes after the results.", "structure": {"cell": {"a": 4.092, "c": 8.156}, "sites": [["Mn", "1a", 0, 0, 0], ["Au", "1c", 0.5, 0.5, 0], ["Au", "4i", 0, 0.5, 0.2485], ["Sb", "1d", 0.5, 0.5, 0.5]], "relaxed_in": "r²SCAN", "starting_structure": "a calculated one from the Alexandria database"}, "values": {"mean_charges_e": {"Mn": 1.11, "Au": -0.34, "Sb": 0.59}, "mean_basin_volumes_Å3": {"Mn": 11.1, "Au": 20.5, "Sb": 22.8}}, "ground_state": {"method": "r²SCAN", "program": "our DFT code", "energy_above_hull_meV_per_atom": 84, "magnetic_order": "antiferromagnetic"}, "notes_on_the_results": {"notes": ["The remaining notes are on the crystal's structure and ground state.", "In its magnetic order, a distortion strains the crystal by up to 0.2%, which is averaged out in the structure that is given."]}, "run_times": {"this_property": ["Our DFT code, r²SCAN single point with Bader charges (14 atoms, 360 k-points, spin-polarised): 47 s on 16 vCPUs (AMD EPYC)."]}}